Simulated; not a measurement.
{"formula": "LiNiPaSe3", "space_group": "P2_1/m", "property": "effective masses", "method": {"name": "r²SCAN without spin–orbit coupling or phonons, as the bare bands' conductivity masses, averaged over each edge's carriers at 300 K", "program": "The DFT code and BoltzTraP2 26.3.1"}, "notes": ["A carrier's mass is the harmonic mean over directions.", "The distance to the next band is the least at one k-point, among the states within 0.1 eV of the edge.", "Values are capped at 50 mₑ. A heavier mass is only rough, and the interpolation's noise can make it far too light.", "In reality an actinide's 5f bands are much changed by spin–orbit coupling and by correlation, which are left out, so the figures for any edge that is made of them are only a rough guide.", "Coordinates of k are in the reciprocal axes of the conventional cell.", "The remaining notes are on the crystal's structure and ground state.", "Few compounds of Pa have been made, so a missing competing phase is likelier than usual.", "With spin–orbit coupling a gap in r²SCAN is usually too narrow, so it needn't be nearer the real one than the gap without."], "caution": "Some of these results are doubtful; see the notes after them.", "values": {"electron_mass_mₑ": 17, "electron_masses_by_direction_mₑ": {"along b": 7.9, "at 2° from a": 24, "at 2° from the normal to the ab plane": "over 50"}, "electron_density_of_states_mass_mₑ": 23, "effective_density_of_conduction_states_at_300_K_per_cm3": 2.8e+21, "conduction_bottom_at": "near k = (0, 0.38, 0.28)", "distance_to_the_next_conduction_band_eV": 0.0, "hole_mass_mₑ": 8.3, "hole_masses_by_direction_mₑ": {"at 2° from a": 5.5, "along b": 5.8, "at 2° from the normal to the ab plane": "over 50"}, "hole_density_of_states_mass_mₑ": 11, "effective_density_of_valence_states_at_300_K_per_cm3": 9.7e+20, "valence_top_at": "Γ", "distance_to_the_next_valence_band_eV": 0.03}, "structure": {"cell": {"a": 7.532, "b": 3.835, "c": 8.784, "beta": 97.88}, "sites": [["Li", "2e", 0.1479, 0.25, 0.1494], ["Ni", "2e", 0.5718, 0.25, 0.5779], ["Pa", "2e", 0.6719, 0.25, 0.2751], ["Se", "2e", 0.1017, 0.25, 0.841], ["Se", "2e", 0.2483, 0.25, 0.4745], ["Se", "2e", 0.5858, 0.25, 0.8495]], "relaxed_in": "r²SCAN", "starting_structure": "a calculated one from the Alexandria database"}, "ground_state": {"method": "r²SCAN", "program": "dft", "energy_above_hull_meV_per_atom": 28, "magnetic_order": "none"}, "notes_on_the_results": {"notes": ["Electrons, whose edge lies at a point near k = (0, 0.38, 0.28): 7.90 mₑ along b, 23.5 at 2° from a and 180 at 2° from the normal to the ab plane, with a harmonic mean of 17.2. Their density-of-states mass, with all bands and valleys, is 23.3 mₑ. At the edge's own wavevector, the next band lies 0.02 eV higher. Among the states within 0.1 eV of the edge, that vertical distance falls to zero.", "Holes, whose edge lies at Γ: 5.51 mₑ at 2° from a, 5.85 along b and 120 at 2° from the normal to the ab plane, with a harmonic mean of 8.31. Their density-of-states mass, with all bands and valleys, is 11.4 mₑ. At the edge's own wavevector, the next band lies 0.03 eV lower. Among the states within 0.1 eV of the edge, that vertical distance is no smaller.", "HSE06 puts the conduction bottom at zone-boundary point k = (0, 0, 0.5), so the electrons' masses may differ from these.", "The gap of these bands, 0.39 eV, is well under HSE06's with spin–orbit coupling, 0.81, so their edges may be other states than the real ones, or have other shapes.", "The remaining notes are on the crystal's structure and ground state.", "In r²SCAN, a gap as narrow as this crystal's is often half the real one, or less."], "on_the_method": {"known_error": "We have no test on bands as narrow as its electrons' and holes', whose masses depend strongly on the functional, and whose real carriers often hop as small polarons."}}, "run_times": {"this_property": ["r²SCAN single point with band energies, 5 runs (12 atoms, 96 k-points): from 13 s (bands at 64 k-points) to 24 s (bands at 320 k-points) on 16 vCPUs, summing to 92 s.", "r²SCAN single point with band energies (12 atoms, 96 k-points, bands at 1 k-point): 17 s on 4 vCPUs (Intel Xeon).", "BoltzTraP2, band interpolation and Boltzmann transport (12 atoms, 11 bands, 557 irreducible k-points): 8 s on 4 vCPUs (AMD EPYC).", "Together these used 26 vCPU-minutes."]}}